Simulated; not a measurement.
{"formula": "MgAg", "space_group": "Pm-3m", "property": "relaxed structure and ground state", "method": {"name": "vdW-DF-cx", "program": "VASP 6.6.1", "in_general": "The crystal is relaxed with density functional theory in VASP, a plane-wave PAW code, using vdW-DF-cx, a nonlocal van der Waals functional, with spin. DFT starts from a learned potential's guess (PET-MAD or PET-OMat) where that lies near the starting structure, and from the starting structure too where the guess goes far. A few collinear magnetic orders are tried wherever a moment survives, and the relaxation keeps the starting symmetry unless such an order lowers it. All this is at 0 K, for perfectly ordered crystals, without zero-point energy, spin–orbit coupling or a Hubbard U. VASP gives the energies, forces and stresses, and our own optimiser moves the atoms and the cell, with the stress corrected for the finite cutoff."}, "values": {"volume_Å3_per_atom": 17.9, "density_g_per_cm3": 6.13, "formation_energy_eV_per_atom": -0.237, "band_gap_eV": 0.0, "magnetic_order": "none"}, "structure": {"cell": {"a": 3.296}, "sites": [["Mg", "1a", 0, 0, 0], ["Ag", "1b", 0.5, 0.5, 0.5]], "relaxed_in": "vdW-DF-cx", "starting_structure": "a measured one from the Crystallography Open Database", "before_relaxation": {"space_group": "Pm-3m", "cell": {"a": 3.311}, "sites": [["Mg", "1a", 0, 0, 0], ["Ag", "1b", 0.5, 0.5, 0.5]]}}, "measured": ["Measured at an unlisted temperature: a = 3.311 Å (Matsuo et al., Scripta Metallurgica, 1978; COD 1509456). The relaxed volume is 1.4% smaller."], "notes_on_the_results": {"notes": ["Relaxed MgAg: space group Pm-3m, 2 atoms in the primitive cell, 17.90 Å³ per atom, 6.13 g/cm³", "Neighbours: Mg has 8 Ag at 2.85 Å and 6 Mg at 3.30 Å. Ag has 8 Mg at 2.85 Å and 6 Ag at 3.30 Å.", "Formation energy: −0.237 eV per atom, from hcp Mg (space group P6_3/mmc) and fcc Ag (space group Fm-3m).", "Magnetism: no moments. No lower state came from starting with parallel spins.", "Band gap (vdW-DF-cx): none, so it is a metal. The density of states at the Fermi level, averaged over about 0.1 eV, is 0.28 per eV per atom."]}, "run_times": {"this_calculation": ["The learned potential PET-MAD, first guess at the structure, which DFT may not use (2 atoms): 14 s on 4 vCPUs (Intel Xeon).", "VASP, vdW-DF-cx single point, 3 runs (2 atoms, light settings): from 13 s (128 k-points, spin-polarised) to 20 s (1,024 k-points, spin-polarised) on 16 vCPUs (AMD EPYC), summing to 46 s.", "The learned potential PET-OMat, finite-difference Hessian to precondition DFT's relaxation, 2 runs (2 atoms): 7 to 8 s each on 4 vCPUs (Intel Xeon).", "VASP, vdW-DF-cx relaxation, 2 runs (2 atoms, 3 steps): 52 s (1,372 k-points) and 72 s (3,456 k-points) on 16 vCPUs (AMD EPYC).", "VASP, vdW-DF-cx single point with band energies (2 atoms, 1,372 k-points, bands at 118 k-points): 27 s on 16 vCPUs (Intel Xeon).", "Together these used 54 vCPU-minutes."]}}